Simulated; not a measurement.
{"formula": "VMo2Se2S4", "space_group": "P3m1", "property": "spontaneous polarisation and its reversal", "method": {"name": "r²SCAN+rVV10, with a search for a non-polar structure from which the Berry phase could be followed, at 0 K", "program": "The DFT code, with our own scripts for that search", "known_error": "The error of these figures isn't known, since our tests against measurement counted no such run."}, "notes": ["References were sought only in the crystal's primitive cell. An antipolar order that needs a larger cell wasn't tried, and could lie far lower, even below the crystal.", "The remaining notes are on the crystal's structure and ground state.", "r²SCAN+rVV10 can choose the wrong magnetic order, or give one to a crystal that really has none."], "caution": "The crystal's structure or ground state is in some doubt; see the notes after the results.", "structure": {"cell": {"a": 3.217, "c": 19.426}, "sites": [["V", "1a", 0, 0, 0], ["Mo", "1a", 0, 0, 0.3549], ["Mo", "1b", "1/3", "2/3", 0.6732], ["Se", "1b", "1/3", "2/3", 0.083], ["Se", "1b", "1/3", "2/3", 0.917], ["S", "1a", 0, 0, 0.5938], ["S", "1a", 0, 0, 0.7526], ["S", "1b", "1/3", "2/3", 0.2755], ["S", "1b", "1/3", "2/3", 0.4343]], "relaxed_in": "r²SCAN+rVV10", "starting_structure": "a calculated one from the Alexandria database"}, "values": {"spontaneous_polarisation_μC_per_cm2": null, "switching_barrier_upper_bound_meV_per_atom": null, "polar_well_depth_upper_bound_meV_per_atom": null, "ideal_switching_field_upper_bound_MV_per_cm": null}, "ground_state": {"method": "r²SCAN+rVV10", "program": "dft", "energy_above_hull_meV_per_atom": 29, "magnetic_order": "ferromagnetic", "kind_of_order_is_decided_in_this_method": false}, "notes_on_the_results": {"notes": ["No polarisation or barrier is given. The reference is a non-polar structure halfway to the reversed crystal, but it came out with no gap, or one under 0.15 eV, which in a magnet may be a failing of the calculation. Each atom is taken straight to a nearby place of its kind in the reversed copy, so routes on which a group turns far, and most on which layers slide, aren't tried.", "Relaxed with its symmetry held, the reference has space group P-3m1, and came out 1.1 meV per atom above the crystal.", "With its own axes and origin, it has a = 3.219 Å and c = 18.753 Å, with V at 1a (0, 0, 0), Mo at 2d (1/3, 2/3, 0.3352), Se at 2d (1/3, 2/3, 0.0854), S at 2d (1/3, 2/3, 0.5826) and S at 2d (1/3, 2/3, 0.747).", "This reference did relax, but we give no depth for the polar well where a calculation on its route failed or is in doubt.", "The remaining notes are on the crystal's structure and ground state.", "The magnetic order is undecided, since the lowest states are too close to rank with confidence.", "Calculated moments can open a gap as narrow as this crystal's in one that is really a metal, as r²SCAN's do in TaSe₂, though a real gap may also be wider."]}, "run_times": {"this_property": ["r²SCAN+rVV10 relaxation, 3 runs (9 atoms, spin-polarised): from 21 s (240 k-points, 5 steps) to 54 s (600 k-points, 3 steps) on 16 vCPUs (AMD EPYC), summing to 1.8 min."]}}